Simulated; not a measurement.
{"film": "amorphous In–Ga–Zn oxide (In:Ga:Zn = 2:1:2)", "defect": "one added H", "method": "Plane-wave PAW DFT in VASP 6.6.1, with the potentials In_d, Ga_d_GW, Zn, O and H, at 450 eV, in a periodic amorphous cell of about 72 metal atoms, made self-consistent at the one k-point (¼, ¼, ¼). Each run begins with a rough one in PBEsol, which in a charged cell gives a BRMIX warning, as it starts from neutral atoms. Every run is a single point at a structure that r²SCAN relaxed in our DFT code, in a cell that a learned potential had quenched. A defect's structure is a minimum from a search about one site. It needn't be the lowest there, nor its charge the stable one. The cell has one defect for about 100 O, and a uniform background cancels any charge. Its O are matched to the perfect film's by the least movement, which also names any vacant site, and a distance from the defect is from the nearest of that site and its H. r²SCAN and LAK are meta-GGAs, and HSE06 is a screened hybrid. A shift is a core electron's binding energy, as XPS sees it, less its element's mean in the perfect cell. An initial-state shift has no hole, and is that of the depth of r²SCAN's 1s level, for the metals too. A shift with the hole comes from the cost in total energy of taking an electron from one atom's O 1s, In 3d, Ga 2p or Zn 2p shell and out of the cell, while the valence electrons relax, without spin, and the atoms and the other core electrons are held. That cost less the 1s level's depth is set against its mean over eight O, or two atoms of that metal, drawn at random from the perfect cell, and the difference is added to the initial-state shift. A defect's cell is aligned with the perfect one on the levels of the half of the atoms that lie furthest from the defect. The atoms described are any hydroxyl's O, the nearest metal to any H on metal and, where electrons are trapped, the nearby metal or pair of metals whose spheres gain most s electrons in r²SCAN. Beside an H, those must also match the metals that hold the electrons in our DFT code. If that leaves no O or no metal, the most changed one is added, which is that within 4 Å whose 1s level the defect moves most, up or down. In, Ga and Zn count as bonded to O within 2.65, 2.35 and 2.5 Å, and to H within 2.45, 2.2 and 2.25, and H to O within 1.3.", "film's_making": "The film is modelled by 7 cubic, periodic and stoichiometric cells of 161 atoms, with no surface and no hydrogen of their own. A learned potential cooled each from a melt, at 10 K/ps from 1,900 to 700 K, at no pressure. 1 more of this film's cells was dropped for beginning to crystallise. r²SCAN relaxed the cells to zero pressure, though a cube keeps a shear stress of about 1 GPa, and aged them: it put a vacancy (neutral, and +2) or a proton at each O, or a hydride beside each metal atom, relaxed, undid that and relaxed again, and kept any form that was over 0.04 eV lower with no O–O or metal–metal bond. A wider search can still find lower ones. A sputtered or ALD film isn't made so, and its structure may differ.", "known_errors": "An initial-state shift can have the wrong sign beside a defect: in our first 450 or so defects, r²SCAN's hole added 0.4 to 1.0 eV at a hydroxyl, and took 0.3 to 1.0 eV from a metal with trapped electrons, 0.2 ± 0.1 from a hydride's metal and 0.1 ± 0.2 from an O beside a vacancy. Beside a charged defect that was alone, with no free carriers, the shifts would be roughly 0.2 eV higher for each positive charge and lower for each negative one, which can be 100% of them, and that isn't added. The few drawn atoms leave the zero of the shifts with a hole unsure by about 0.04 eV, or 8% of a shift of 0.5 eV. In five defects' cells, a cutoff of 600 eV or four k-points moved r²SCAN's shifts by at most 0.01 eV, or 2% of their mean size. Between gases, such shifts were within about 5% of those of PySCF with all electrons, though each metal had only two or three gases. No larger cell was tried, and no second code has repeated a film.", "lab_check": "Against hydroxyls' measured O 1s shifts in eight crystalline hydroxides and oxyhydroxides, r²SCAN's were 14% (0.16 eV) off on average, mostly too small, which passes our bar of 25%. LAK's and HSE06's were 12% off. In amorphous InGaZnO₄, ZnGa₂O₄ and ZnAl₂O₄, seven separations of O 1s from a metal's line, less the same in that metal's own oxide, were 92% (0.23 eV) off in r²SCAN, which misses that bar, though the sources themselves scatter by 0.1 to 0.3 eV. The shifts of metal–metal bonds in GaSe and InSe had the right sign and were 33% too small, but are too few for a test. No shift at a vacancy or a hydride was checked.", "series": "XPS shifts: added H atoms in amorphous In–Ga–Zn oxide (In:Ga:Zn = 2:1:2)", "cell": {"name": "cell 2, site 87", "atoms_with_no_defect": "In28 Ga14 Zn28 O91", "side_Å": 12.71, "film's_density_g/cm³": 6.03}, "charge": "−1", "hydrogen_is": "H on metal", "atoms_within_4_Å_of_the_defect_or_described_below,_by_their_numbers_in_this_cell,_xyz_in_Å": "H 161: 0.00 0.00 0.00; Zn 42: -1.22 1.20 0.52; In 13: 1.23 -1.35 -0.10; O 87: -2.21 0.28 -1.14; O 81: 0.03 1.94 1.80; O 110: 2.27 -0.24 1.66; O 71: -2.41 -0.12 1.51; O 92: 0.09 -2.28 -1.73; Zn 60: -1.37 -1.72 1.98; Ga 39: 1.02 0.70 2.70; O 133: 2.69 -0.34 -1.24; O 84: -0.06 -2.82 0.98; In 22: -1.24 -0.80 -2.61; O 147: -0.03 -0.81 3.31; Ga 35: -3.45 -0.58 -0.08; O 80: 2.54 2.46 0.21; O 122: -1.99 2.95 -0.21; O 139: 0.33 0.19 -3.60; O 105: -2.89 -2.36 0.00; Zn 53: 0.95 3.52 1.06; In 15: -1.30 -3.54 -0.62; In 6: 3.78 0.75 0.25; Zn 67: -2.87 2.02 -1.70; O 129: 2.64 -2.86 0.46", "about_this_form": ["This form came from a search for H on metal, which usually isn't the lowest at this charge: in r²SCAN a hydroxyl beside a metal–metal bond is often lower.", "The film doesn't go back once this defect is undone, so its changes include a lasting rearrangement."], "atoms": [{"line": "O 1s of atom 84", "is": "the most changed O within 4 Å", "neighbours_(and_how_many_O_each_metal_has)": "Zn at 1.98 Å (4 O), Zn at 2.03 Å (5 O), In at 2.15 Å (6 O), In at 2.23 Å (5 O)", "from_the_defect_Å": 2.99, "in_the_perfect_film": "Zn at 1.99 Å (5 O), Zn at 2.03 Å (5 O), In at 2.17 Å (5 O), In at 2.17 Å (6 O)", "moved_from_there_Å": 0.1, "initial-state_shift_in_r²SCAN_eV": -0.23, "of_which_the_change_from_the_perfect_film_eV": -0.27, "shift_with_the_hole_eV": {"r²SCAN": -0.3, "LAK": -0.32, "HSE06": -0.31}}, {"line": "Zn 2p of atom 42", "is": "the nearest metal to an H on metal", "neighbours": "O at 1.93, 2.03, 2.05 and 2.14 Å; H at 1.79 Å; nearest metal Zn at 2.88 Å", "from_the_defect_Å": 1.79, "in_the_perfect_film": "O at 1.87, 1.96, 2.00 and 2.16 Å; nearest metal Zn at 2.84 Å", "moved_from_there_Å": 0.44, "initial-state_shift_in_r²SCAN_eV": 0.13, "of_which_the_change_from_the_perfect_film_eV": 0.07, "shift_with_the_hole_eV": {"r²SCAN": -0.07, "LAK": -0.12, "HSE06": -0.08}}], "other_atoms_within_4_Å": {"columns": "the atom (and its neighbours), its distance from the defect in Å, its initial-state shift in r²SCAN, and the change in that from the perfect film, in eV", "rows": ["In 13 (5 O and 1 H, was 5 O) 1.83 -0.39 -0.37", "O 87 (InGaZn2) 2.50 0.14 -0.10", "O 81 (InGaZn2, was GaZn2) 2.64 -0.21 0.18", "O 110 (In3Ga) 2.82 0.15 0.02", "O 71 (InGaZn2) 2.85 -0.07 -0.09", "O 92 (In3Zn) 2.86 0.21 -0.14", "Zn 60 (4 O, was 5 O) 2.95 -0.21 0.10", "Ga 39 (4 O, was 5 O) 2.97 0.26 0.16", "O 133 (In3) 2.98 -0.64 -0.26", "In 22 (5 O) 3.00 -0.12 0.03", "O 147 (Ga2Zn2) 3.40 0.73 0.15", "Ga 35 (5 O) 3.50 -0.10 -0.03", "O 80 (In2Zn) 3.54 -0.66 0.24", "O 122 (InZn3) 3.57 -0.04 0.07", "O 139 (In4) 3.62 -0.01 -0.03", "O 105 (In2Ga, was In2GaZn) 3.73 -0.54 0.14", "Zn 53 (5 O) 3.80 -0.39 0.22", "In 15 (6 O) 3.82 0.33 -0.14", "In 6 (6 O) 3.86 -0.26 0.02", "Zn 67 (4 O) 3.90 -0.10 0.10", "O 129 (In2GaZn) 3.92 -0.22 0.09"]}, "initial-state_shifts_in_r²SCAN_of_the_cell's_91_O": {"mean_change_from_the_perfect_film_of_the_13_within_4_Å_eV": 0.0, "greatest_eV": {"here": 0.78, "at_the_same_sites_in_the_perfect_film": 0.9}, "number_over_+0.8_eV": {"here": 0, "at_the_same_sites_in_the_perfect_film": 1}}, "rough_addition_to_the_shifts_beside_the_defect_if_it_were_alone,_with_no_background_or_free_carriers,_as_a_point_charge_in_the_film's_calculated_static_permittivity_eV": -0.2, "mean_seconds_for_one_hole_on_16_vCPUs,_with_the_last_two_starting_from_r²SCAN's_orbitals": {"the start in PBEsol": 156, "r²SCAN": 261, "LAK": 366, "HSE06": 1896}, "run_times": ["r²SCAN ground state, with core levels and field gradients, in VASP, 2 runs (161 to 162 atoms): 639 to 791 s each on 16 vCPUs (AMD EPYC).", "single points with a core hole in r²SCAN, then LAK, then HSE06, in VASP, 2 runs (162 atoms): 2,187 to 3,174 s each on 16 vCPUs (AMD EPYC, Intel Xeon).", "LAK ground state, with core levels and field gradients, in VASP (162 atoms): 782 s on 16 vCPUs (AMD EPYC).", "HSE06 ground state, with core levels and field gradients, in VASP (162 atoms): 3,002 s on 16 vCPUs (Intel Xeon)."]}